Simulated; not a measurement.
{"formula": "SrTaRuAs2", "space_group": "I-4m2", "property": "Mössbauer parameters", "of": {"nucleus": "99Ru"}, "method": {"name": "r²SCAN", "program": "dft", "known_error": "In our tests its isomer shifts missed 11 measured ones by 0.06 mm/s on average, of a range of 1.9."}, "notes": ["The parameters are for atoms at rest. Velocities are for the γ ray of 89.4 keV. The coupling is eQVzz, for the excited level's tabulated quadrupole moment Q of +231 mb (Stone, IAEA, INDC(NDS)-0833, 2021).", "The isomer shift is against Ru metal, from the density at the nucleus by a straight line that is fitted to the measured shifts of 11 sites. Four of those are complex ions, which we calculated in salts of our own choice. We haven't compared this nucleus's calculated couplings with measured ones.", "Spin–orbit coupling is left out, which can move the gradients at and beside Ta. In our tests it moved some heavy elements' by next to nothing, and Bi's in Bi₂Se₃ by over half."], "structure": {"cell": {"a": 3.949, "c": 13.546}, "sites": [["Sr", "2a", 0, 0, 0], ["Ta", "2c", 0, 0.5, 0.25], ["Ru", "2d", 0, 0.5, 0.75], ["As", "4e", 0, 0, 0.3711]], "relaxed_in": "r²SCAN", "starting_structure": "a calculated one from the Alexandria database"}, "values": {"sites": {"Ru": {"isomer_shift_mm_per_s": -0.5, "quadrupole_coupling_mm_per_s": 0.78, "Vzz_1e21_V_per_m2": 10.1, "asymmetry": 0, "Vzz_axis": "along c"}}}, "ground_state": {"method": "r²SCAN", "program": "dft", "energy_above_hull_meV_per_atom": 103, "magnetic_order": "none"}, "notes_on_the_results": {"notes": ["By Löwdin's projections, Ru's d orbitals hold 7.43 electrons, and dxy + dx²−y² − (dxz + dyz)/2 − dz² is +0.07, with z along the axis of Vzz. These counts move charge from anions to cations, so they compare only between sites with like neighbours, and to about 0.03 electron. A positive imbalance makes Vzz more positive, but uneven p orbitals, which aren't counted, often outweigh it."]}, "run_times": {"this_property": ["r²SCAN single point with electric field gradients, 2 runs (5 atoms): 40 s (1,728 k-points) and 74 s (3,888 k-points) on 4 vCPUs (Intel Xeon).", "r²SCAN single point (5 atoms, 972 k-points): 29 s on 4 vCPUs (Intel Xeon).", "Together these used 9.5 vCPU-minutes."]}}